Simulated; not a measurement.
{"formula": "MgRh5", "space_group": "Cm", "property": "orbital make-up of the electronic states", "method": {"name": "r²SCAN, with Löwdin's projections of the states", "program": "our DFT code", "known_error": "In our tests on 61 crystals, our DFT code and VASP agreed within 0.05 eV on a centre and 1 point on a share nine times in ten, but another choice of orbitals often changes a share by 10 to 60% of itself, and typically moves a centre by 0.1 eV, or by 0.3 for an early metal's d and 0.7 for a metal's p."}, "notes": ["Our DFT code projects the states on free atoms' orbitals, made orthogonal by Löwdin's method, and our own script averages over energy, so counts and shares are approximate.", "A shell's centre is the mean energy of the middle 80% of its filled states, over all its element's atoms, and its marks are the means around their 10% and 90% points. Its count includes its share of the bonds, so a formally empty shell has one too.", "Energies are from the Fermi level, and states are counted down to −12 eV. A shell may have gaps between its marks, so its centre is a mean and needn't be a level. Weight in a distant band can pull a mark far out, and the centre too.", "Densities of states are of both spins, and are converged to about 5%, except beside narrow peaks and in dips. Those at the Fermi level are averaged over about 0.1 eV, so beside a steep edge they take in its tail.", "The rest of the states lies in shells that aren't named, such as most elements' outer s, or in no orbital, as between the atoms. Most metals' empty p shells aren't projected on, so their neighbours' counts and shares take in part of that weight."], "caution": "The crystal's structure or ground state is in some doubt; see the notes after the results.", "values": {"filled_shells": {"Rh 4d": {"electrons_per_atom": 8.3, "centre_eV": -2.9, "lower_mark_eV": -5.2, "upper_mark_eV": -0.7}}, "states_at_the_fermi_level_per_eV_per_atom": 1.17, "mean_states_per_eV_per_atom_in_ranges_from_the_fermi_level": {"−1.5 to 0 eV": 1.15, "−0.3 to 0 eV": 1.19, "0 to 0.3 eV": 1.19, "0 to 1.5 eV": 0.8}, "shares_at_the_fermi_level_percent": {"Rh 4d": 94, "the rest": 6}, "states_at_the_fermi_level_per_eV_per_atom_of_its_element": {"Rh 4d": 1.32}}, "structure": {"cell": {"a": 9.786, "b": 2.728, "c": 6.528, "beta": 104.54}, "sites": [["Mg", "2a", 0, 0, 0], ["Rh", "2a", 0.0533, 0, 0.6098], ["Rh", "2a", 0.328, 0, 0.6659], ["Rh", "2a", 0.3808, 0, 0.2823], ["Rh", "2a", 0.6605, 0, 0.3331], ["Rh", "2a", 0.726, 0, 0.9498]], "relaxed_in": "r²SCAN", "starting_structure": "a calculated one from the Materials Project"}, "ground_state": {"method": "r²SCAN", "program": "our DFT code", "energy_above_hull_meV_per_atom": 67, "magnetic_order": "ferromagnetic", "kind_of_order_is_decided_in_this_method": false}, "notes_on_the_results": {"notes": ["Within 1.5 eV of the Fermi level the density of states, per eV and atom and averaged over about 0.1 eV, is highest (1.46) at the lower end of that range. Within 1.5 eV of the Fermi level it is lowest (0.30) at +1.25 eV.", "The remaining notes are on the crystal's structure and ground state.", "The magnetic order is undecided, since the lowest states are too close to rank with confidence. DFT often gives a metal weak moments that the real one lacks, so this one's may not be real."]}, "run_times": {"this_property": ["Our DFT code, r²SCAN single point with density of states (6 atoms, 1,014 k-points, 6,875-point k-mesh for the density of states, spin-polarised): 3.6 min on 16 vCPUs (AMD EPYC)."]}}